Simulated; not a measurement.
{"formula": "C24H20Mn3N10O10", "space_group": "P-1", "property": "relaxed structure and formation energy", "method": {"name": "r²SCAN+rVV10", "program": "dft", "known_error": "On molecular and organic crystals with hydrogen in our tests, none with a Hubbard U, it put 14 formation energies 0.1 eV per atom below their measured enthalpies, and made volumes 5% too small, on average. Its competing phases and elements may have used any of our builds. Put on one zero, their energies agreed within 0.13 meV per atom in nine of ten, but about one magnetic run in fifty ended in another state."}, "notes": ["The hull is built from a list of measured and predicted phases of these elements, in the same method. Most of those were relaxed by a learned potential and then loosely by DFT, which in a few left the potential's cell as it was.", "In our tests the cohesive energies of 22 transition metals missed by 0.4 eV per atom on average, and a compound carries its elements' errors in proportion.", "The formation energy leaves out zero-point energy, which matters with so much hydrogen.", "An organic compound can lie far above the hull and still keep, since its bonds change only over high barriers.", "The groups are judged by their atoms' distances, and leave out bonds to metals.", "A label such as Mn1 counts that element's sites, in the structure's order.", "The formation energy is relative to antiferromagnetic δ-Mn (lower in r²SCAN+rVV10 than its usual form), graphite, O₂ molecules, N₂ molecules and H₂ molecules.", "Our list of phases has no other structure of this formula, so none was compared.", "r²SCAN makes azides too stable beside N₂. In our tests without dispersion, 11 metal azides all came out below their measured formation enthalpies (Gray and Waddington, 1956, Proc. R. Soc. Lond. A 235, 106), by 0.5 to 1.1 eV for each N₃ group. So an azide can seem stable though the real one would release energy by giving off N₂.", "Without a U, the gap in r²SCAN+rVV10 of a compound with moments on an open d shell can be several times too narrow.", "r²SCAN+rVV10 can choose the wrong magnetic order, or give one to a crystal that really has none."], "caution": "Some of these results are doubtful; see the notes after them.", "structure": {"cell": {"a": 6.427, "b": 10.026, "c": 11.469, "alpha": 72.08, "beta": 75.03, "gamma": 86.02}, "sites": [["Mn", "1a", 0, 0, 0], ["Mn", "2i", 0.2694, 0.1637, 0.1801], ["C", "2i", 0.0095, 0.4918, 0.6664], ["C", "2i", 0.0179, 0.3827, 0.305], ["C", "2i", 0.0814, 0.6293, 0.2416], ["C", "2i", 0.1455, 0.0212, 0.7032], ["C", "2i", 0.194, 0.6209, 0.123], ["C", "2i", 0.2122, 0.4906, 0.1021], ["C", "2i", 0.2771, 0.084, 0.467], ["C", "2i", 0.2709, 0.1138, 0.5786], ["C", "2i", 0.3037, 0.7465, 0.0222], ["C", "2i", 0.3786, 0.2337, 0.5706], ["C", "2i", 0.4858, 0.2793, 0.346], ["C", "2i", 0.4873, 0.3172, 0.4522], ["O", "2i", 0.0289, 0.9272, 0.7008], ["O", "2i", 0.1643, 0.0463, 0.8017], ["O", "2i", 0.2639, 0.8655, 0.0403], ["O", "2i", 0.3945, 0.952, 0.2088], ["O", "2i", 0.434, 0.7274, 0.9265], ["N", "2i", 0.1286, 0.3732, 0.1915], ["N", "2i", 0.1844, 0.1756, 0.0046], ["N", "2i", 0.2763, 0.2641, 0.9111], ["N", "2i", 0.3665, 0.35, 0.8228], ["N", "2i", 0.3806, 0.165, 0.3528], ["H", "2i", 0.0479, 0.7151, 0.6257], ["H", "2i", 0.0669, 0.7297, 0.2599], ["H", "2i", 0.1005, 0.4891, 0.5734], ["H", "2i", 0.1944, -0.0077, 0.4693], ["H", "2i", 0.3012, 0.4804, 0.0112], ["H", "2i", 0.3648, 0.9129, 0.146], ["H", "2i", 0.3755, 0.2609, 0.6555], ["H", "2i", 0.429, 0.5878, 0.5594], ["H", "2i", 0.4329, 0.6574, 0.7482], ["H", "2i", 0.449, 0.0486, 0.804]], "relaxed_in": "r²SCAN+rVV10", "before_relaxation": {"source": "a measured one from the Crystallography Open Database", "space_group": "P-1", "cell": {"a": 6.771, "b": 10.158, "c": 11.635, "alpha": 73.21, "beta": 74.57, "gamma": 87.8}, "sites": [["Mn", "1a", 0, 0, 0], ["Mn", "2i", 0.2714, 0.1644, 0.1807], ["C", "2i", 0.0087, 0.4877, 0.6726], ["C", "2i", 0.0289, 0.3869, 0.3035], ["C", "2i", 0.0763, 0.6319, 0.2346], ["C", "2i", 0.1373, 0.022, 0.7044], ["C", "2i", 0.1945, 0.6218, 0.12], ["C", "2i", 0.2241, 0.4907, 0.1035], ["C", "2i", 0.2686, 0.0852, 0.4697], ["C", "2i", 0.2702, 0.1099, 0.5813], ["C", "2i", 0.3017, 0.748, 0.0178], ["C", "2i", 0.3877, 0.2233, 0.5752], ["C", "2i", 0.4858, 0.2741, 0.3525], ["C", "2i", 0.4962, 0.3059, 0.4591], ["O", "2i", 0.0155, 0.9343, 0.6994], ["O", "2i", 0.1547, 0.0463, 0.8016], ["O", "2i", 0.2546, 0.8642, 0.0335], ["O", "2i", 0.4029, 0.96, 0.1962], ["O", "2i", 0.4344, 0.7263, 0.9277], ["N", "2i", 0.1459, 0.3742, 0.1929], ["N", "2i", 0.1915, 0.1747, 0.0041], ["N", "2i", 0.2774, 0.2653, 0.9124], ["N", "2i", 0.3615, 0.3516, 0.8258], ["N", "2i", 0.3712, 0.1654, 0.3565], ["H", "2i", 0.0312, 0.695, 0.6322], ["H", "2i", 0.0528, 0.7203, 0.249], ["H", "2i", 0.0913, 0.4831, 0.5929], ["H", "2i", 0.1897, 0.0066, 0.4738], ["H", "2i", 0.3045, 0.4838, 0.0241], ["H", "2i", 0.3641, 0.923, 0.1486], ["H", "2i", 0.3936, 0.2437, 0.6499], ["H", "2i", 0.4237, 0.615, 0.5474], ["H", "2i", 0.4361, 0.6695, 0.7271], ["H", "2i", 0.4592, 0.0259, 0.8245]]}}, "values": {"formation_energy_eV_per_atom": -0.368, "energy_above_hull_meV_per_atom": 233, "cohesive_energy_eV_per_atom": 5.12, "band_gap_eV": 1.54, "gap_is_direct": false, "least_direct_gap_eV": 1.58, "density_g_per_cm3": 1.89, "volume_Å3_per_atom": 10.14, "magnetic_order": "ferrimagnetic", "kind_of_order_is_decided_in_this_method": false, "net_moment_μB_per_formula_unit": 5.0, "covalent_groups_of_non_metals_per_formula_unit": {"C6H4NO2": 4, "H2O": 2, "N3": 2}, "dimensions_of_bonding": 3, "is_polar": false, "nearest_neighbours_Å": {"O–H": 0.98, "C–H": 1.08, "N–N": 1.15, "C–O": 1.25, "C–N": 1.34, "C–C": 1.38, "Mn–O": 2.12}, "neighbours": {"Mn1": "4 O (2 at 2.15 and 2 at 2.16 Å) and 2 N at 2.21 Å [MnO₄N₂ octahedron]", "Mn2": "3 O (1 at 2.12, 1 at 2.14 and 1 at 2.17 Å) and 3 N (1 at 2.19, 1 at 2.26 and 1 at 2.28 Å) [MnO₃N₃ octahedron, angles 83 to 97°; 1 more N at 2.92 Å]", "C1, C3, C10 and C12": "1 H at 1.08 Å and 2 C at 1.38 to 1.39 Å (C–C–C 119°)", "C2, C6, C7 and C11": "1 H at 1.08 Å, 1 N at 1.34 Å and 1 C at 1.38 to 1.39 Å (N–C–C 122 to 123°)", "C4 and C9": "2 O at 1.25 to 1.27 Å (124 to 126° apart) and 1 C at 1.49 to 1.50 Å", "C5 and C8": "3 C at 1.39 to 1.50 Å", "O1, O2, O3 and O5": "1 C at 1.25 to 1.27 Å and 1 Mn at 2.12 to 2.16 Å (C–O–Mn 127 to 139°)", "O4": "2 H at 0.98 Å (106° apart) and 1 Mn at 2.17 Å", "N1 and N5": "2 C at 1.34 Å (118° apart) and 1 Mn at 2.26 to 2.28 Å", "N2": "1 N at 1.20 Å and 2 Mn at 2.19 and 2.21 Å", "N3": "2 N at 1.15 and 1.20 Å (179° apart)", "N4": "1 N at 1.15 Å", "H1, H2, H3, H4, H5, H7, H8 and H9": "1 C at 1.08 Å", "H6": "1 O at 0.98 Å, facing 1 O at 1.71 Å (O–H···O 168°)", "H10": "1 O at 0.98 Å, facing 1 O at 1.84 Å (O–H···O 170°)"}, "shortest_distances_of_other_pairs_Å": {"Mn–Mn": 3.78}, "lowest_mixture_of_other_formulas": [{"formula": "NH4CH2O2N", "space_group": "Ibam", "share_of_atoms": 0.492, "formation_energy_eV_per_atom": -0.731, "structure_is_from": "the Materials Project"}, {"formula": "C", "share_of_atoms": 0.298}, {"formula": "Mn3O4", "space_group": "I4_1/amd", "share_of_atoms": 0.104, "formation_energy_eV_per_atom": -2.125}, {"formula": "C3H6N6", "space_group": "P2_1/c", "share_of_atoms": 0.075, "formation_energy_eV_per_atom": -0.23}, {"formula": "N2", "space_group": "P4_2/mnm", "share_of_atoms": 0.03, "formation_energy_eV_per_atom": -0.047, "structure_is_from": "the Materials Project"}], "energy_above_that_mixture_meV_per_atom": 233}, "measured": ["Measured at an unlisted temperature: a = 6.771 Å, b = 10.158 Å, c = 11.635 Å, α = 73.21°, β = 74.57° and γ = 87.80° (Chen et al., Chemical Communications (Cambridge, United Kingdom), 2001; COD 7114721). The relaxed volume is 7.9% smaller. In the measured cell, the relaxed fractional coordinates put every atom but H within 0.15 Å of its measured place, and every H within 0.31 Å. A measured place of H is often rough, above all where it was found with X-rays, which hardly see H and put it too near the atom that it is bonded to."], "notes_on_the_results": {"notes": ["DFT reaches this structure both by itself and after a learned potential has taken the relaxation's first steps. No distortion of lower symmetry was looked for, except any that an order of spins or orbitals brings, so the crystal may be unstable against one.", "Its volume ends 8% smaller than in the measured structure from which it began.", "Through its 4 O and 2 N, Mn1 shares corners with 2 Mn (Mn–N–Mn 119°). Through its 3 O and 3 N, Mn2 shares a corner with 1 Mn (Mn–N–Mn 119°). That count leaves out C.", "The magnetic order is undecided, since the lowest states are too close to rank with confidence.", "The band gap runs from the top of the valence bands at the zone-boundary point k = (0.5, 0.5, 0.5) in the majority spin to the bottom of the conduction bands at Γ in the other. The least direct gap within one spin lies at the zone-boundary point k = (0.5, 0, 0.5). Here k is in the reciprocal axes of the conventional cell."]}, "run_times": {"relaxation_and_ground_state": ["The learned potential PET-OMat, first guess at the structure, which DFT may not use (67 atoms): 31 s on 4 vCPUs (AMD EPYC).", "r²SCAN+rVV10 single point, 26 runs (spin-polarised): from 14 s (67 atoms, 16 k-points, light settings) to 98 s (134 atoms, 36 k-points) on 16 vCPUs (AMD EPYC), summing to 12 min.", "r²SCAN+rVV10 relaxation, 4 runs (67 atoms, spin-polarised): from 17 s (12 k-points, 2 steps) to 77 s (16 k-points, 12 steps) on 16 vCPUs (AMD EPYC), summing to 2.7 min.", "r²SCAN+rVV10 single point with band energies, 3 runs (67 atoms, 72 k-points, spin-polarised): from 70 s (bands at 15 k-points) to 1.9 min (bands at 90 k-points) on 16 vCPUs (AMD EPYC), summing to 4.8 min.", "Together these used 5.1 vCPU-hours."]}}